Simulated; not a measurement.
{"material": "amorphous SiO₂/largely crystalline HfO₂ with an oxide layer of Dy, at 3.6×10¹⁴ cations/cm²", "family": "thinner and thicker dipole layers between amorphous silica and largely crystalline hafnia", "design": {"dopant": "Dy", "codopant": null, "share": 50, "cations": 4}, "added_cations_1e14_per_cm2": {"Dy": 3.63}, "method": "Learned potentials made this structure. NEP89 quenched the two films, and PET-MAD relaxed them, and then, with every mass set to 25 u, melted the middle of the stack at 5000 K, held it at 3200 K for 4.5 ps, cooled it to 1400 K in 9 ps and then to 100 K, and relaxed it. r²SCAN in our DFT code at 500 eV (PAW, Γ point, dipole correction) then relaxed it for up to 12 steps, towards 0.12 eV/Å. Atoms tagged 0 stayed where the potentials put them, and those tagged 2 moved as one body. The undoped stacks' and crystalline oxides' values were calculated beforehand in our DFT code, with the same PAW files. A threshold shift is the vacuum step of a blank, which is the same stack with a layer of HfO₂, less this stack's. The learned potential is poor for open 4f shells, so it melted Y in place of Dy, and only the DFT relaxation tells the two apart. There Dy is trivalent, with its 4f electrons held in the core, so their levels are left out of the gap. The blank's layer has as many cations as this one. What HSE06 adds to the blank is taken from a blank with eight. No cell was tested for whether bonds still join the silica to the hafnia.", "check_against_measurements": "At this dose the method failed its check. With La, Al and Y, mean shifts from the blank were 0.165 V off, where predicting no shift gives 0.166, though the three came out in the measured order. From the stack with no layer, which wasn't the check's zero, they were 0.05 V off. The measured values were interpolated or scaled from other doses, and the other elements and quantities are unchecked at this one. Measured with Dy alone, in other stacks: about −0.25 V from a 1 nm cap, of which an unknown share reached the interface (Van Elshocht et al., Journal of Vacuum Science and Technology B 27, 209, 2009).", "limits": "There is no silicon channel, gate metal or fixed charge, and the layer was put at the interface by hand. The potentials have no explicit long-range electrostatics. PET-MAD's energies favour large dipoles more than r²SCAN's do, so it probably exaggerates differences between layers. The slab's free faces can set its gap. The melt's height is fixed by an assumed volume for each oxide, which the added thickness mostly repeats.", "note": "This is one small glass. Its step scatters from glass to glass by 0.6 to 1.2 V, depending on the layer, so only the mean of many is a prediction. A state's shares are as our DFT code divides it among the atoms, and another division would give other shares.", "caution": "Some of these results are doubtful; see the notes after them.", "zero_of_the_shifts": "The blank only adds HfO₂ to HfO₂, which should shift nothing, yet its vacuum step lies 0.21 ± 0.05 V from that of the stack with no layer, for an unknown cause. So the zero of these shifts is unsure by about that much, and those from the blank were mostly more negative than the measured ones. This layer's mean shift is negative from the blank and positive from the stack with no layer, so the calculation doesn't show which way it moves a threshold.", "threshold_shift_of_all_cells_V": {"mean": -0.096, "standard_error": 0.072, "cells": 127, "mean_from_the_stack_with_no_layer": 0.116}, "r2SCAN": {"vacuum_step_hafnia_less_silica_eV": -1.717, "slab_gap_eV": 4.294, "highest_filled_state_shares": {"O": 0.96, "Si": 0.02, "Hf": 0.01, "Dy": 0.01}, "lowest_empty_state_shares": {"O": 0.39, "Si": 0.0, "Hf": 0.6, "Dy": 0.0}, "threshold_shift_V": 0.489, "largest_force_left_eV_per_angstrom": 0.049, "dopants": {"Dy": {"effective_coordination_number": 4.97, "oxygen_bond_angstrom": 2.231, "share_of_its_oxygens_on_Si": 0.69, "share_of_its_oxygens_on_Hf": 0.44}}, "Si_O_Si_bridges": 40, "oxygens_on_one_Si": 16, "O_O_bonds": 0}, "structure_from_the_learned_potentials": {"cell_angstrom": [10.5, 10.5, 28.0], "elements": "O Si Si O O O Si O O O O Si O Si Si O Si Si O O O Si Si O O O O O O O O O Si O O O Si Si O O O Si O O O O Si O Si O Si O O O O Si O O Si Si O O Si Si O O Si O Si O O O Hf O O Hf O O Hf O O O Hf Hf Hf O O Hf O O Hf O O Hf O O O Hf O O O O O O Hf Hf O O O O O O O O O O O Hf Hf O O O O O O Hf Hf O O Hf O O Hf Hf Hf O O O O Hf O Hf Hf Hf O O Dy O O Dy O Dy O Dy", "tags": "1101111001111010111110111011011110010100000000110000011001111100100100001221221122211221221112221111111221112112122212211121221222112222211112211111111111", "positions_angstrom": [[1.78, 2.71, 9.724], [1.711, 8.04, 9.472], [0.545, 3.571, 8.936], [4.746, 1.528, 13.702], [0.074, 4.632, 10.088], [8.796, 3.328, 12.168], [4.806, 2.898, 12.921], [4.433, 6.752, 5.349], [5.133, 9.379, 5.845], [8.471, 9.633, 10.717], [4.844, 5.462, 9.571], [10.134, 6.119, 10.617], [8.983, 0.356, 13.057], [8.955, 9.348, 6.985], [5.27, 9.075, 11.75], [5.259, 4.156, 5.405], [6.153, 4.098, 15.166], [8.19, 9.712, 12.315], [7.012, 5.472, 15.043], [4.326, 1.492, 10.008], [7.461, 5.325, 12.473], [8.358, 6.497, 8.239], [2.41, 9.828, 11.8], [6.148, 2.991, 12.014], [3.506, 3.108, 11.885], [4.256, 7.725, 7.786], [8.756, 6.45, 9.814], [10.255, 6.13, 12.248], [6.817, 6.023, 8.162], [3.92, 9.718, 12.381], [8.649, 8.274, 13.015], [6.546, 9.698, 12.686], [5.637, 0.582, 9.532], [9.848, 2.943, 7.961], [9.446, 10.3, 8.199], [5.3, 7.521, 12.001], [4.066, 5.213, 5.783], [2.964, 2.106, 10.709], [5.896, 3.523, 7.815], [5.955, 1.586, 5.89], [10.474, 4.151, 5.672], [6.244, 3.152, 6.269], [1.408, 8.662, 8.022], [2.59, 8.597, 5.782], [10.284, 9.016, 6.06], [8.441, 7.936, 7.559], [7.385, 3.958, 11.611], [9.798, 1.377, 10.307], [6.064, 0.06, 6.503], [7.864, 3.404, 6.082], [1.165, 8.214, 6.489], [2.559, 4.74, 5.335], [1.379, 4.453, 7.838], [7.214, 1.055, 9.588], [2.09, 0.948, 11.588], [1.242, 4.994, 6.287], [0.971, 6.608, 6.318], [2.572, 6.67, 9.419], [1.96, 9.688, 15.836], [8.756, 0.381, 9.637], [5.508, 9.656, 10.286], [7.155, 4.166, 10.01], [9.262, 3.897, 6.747], [3.867, 6.323, 8.576], [2.447, 9.189, 10.314], [5.434, 0.229, 8.003], [4.122, 8.143, 6.188], [0.423, 7.497, 10.243], [6.134, 4.733, 8.876], [9.126, 5.378, 7.389], [7.634, 10.082, 6.346], [3.843, 5.244, 7.382], [1.721, 10.441, 18.601], [5.411, 7.656, 20.848], [5.41, 10.38, 20.655], [0.016, 2.274, 16.47], [8.91, 7.656, 20.847], [7.162, 5.17, 22.61], [0.007, 7.74, 13.511], [7.204, 9.12, 18.661], [8.913, 10.379, 20.655], [0.16, 2.729, 22.66], [8.91, 3.877, 22.236], [8.705, 5.04, 18.546], [7.296, 2.367, 17.178], [3.66, 5.17, 22.61], [8.909, 2.405, 20.847], [3.688, 7.364, 17.307], [3.66, 7.978, 22.662], [7.16, 2.728, 22.665], [8.968, 10.141, 18.402], [0.132, 1.086, 18.976], [10.138, 6.443, 14.959], [8.912, 9.126, 22.238], [0.161, 7.978, 22.661], [0.161, 10.421, 22.612], [1.365, 0.591, 16.48], [1.975, 4.923, 18.481], [0.773, 8.682, 15.337], [8.658, 6.357, 17.071], [7.102, 3.73, 18.74], [2.426, 9.012, 17.289], [8.868, 8.765, 16.83], [0.16, 5.171, 22.61], [1.911, 3.876, 22.236], [7.029, 7.751, 17.137], [1.934, 6.342, 16.956], [10.43, 2.814, 14.567], [7.16, 10.419, 22.612], [3.628, 0.688, 18.95], [7.335, 2.96, 15.031], [8.912, 5.13, 20.652], [3.687, 3.961, 18.624], [1.911, 10.379, 20.655], [5.411, 5.13, 20.654], [5.411, 2.405, 20.849], [7.228, 1.132, 18.974], [5.411, 3.877, 22.237], [7.16, 6.541, 21.136], [5.039, 8.822, 17.521], [1.149, 3.463, 17.531], [1.277, 9.116, 12.683], [1.911, 2.404, 20.847], [8.906, 1.044, 16.891], [3.661, 2.729, 22.662], [3.66, 1.29, 21.138], [5.411, 4.864, 18.477], [7.161, 7.978, 22.664], [1.91, 5.13, 20.653], [1.911, 9.126, 22.237], [9.037, 3.627, 17.071], [5.898, 0.878, 16.749], [0.16, 6.54, 21.135], [5.412, 9.126, 22.238], [0.159, 1.29, 21.137], [1.91, 7.656, 20.845], [3.66, 10.42, 22.613], [3.634, 6.505, 19.035], [0.084, 6.044, 18.846], [10.407, 7.397, 16.943], [5.673, 3.73, 16.682], [7.16, 1.29, 21.138], [3.66, 6.541, 21.136], [5.536, 10.454, 18.522], [3.29, 9.708, 15.005], [5.333, 6.3, 16.986], [6.711, 7.065, 13.535], [7.078, 6.306, 18.996], [6.458, 8.386, 15.302], [5.325, 10.371, 14.856], [0.209, 8.981, 18.504], [8.965, 4.506, 14.195], [4.957, 4.109, 14.048], [10.294, 1.812, 12.338]]}, "structure_after_r2SCAN": {"cell_angstrom": [10.5, 10.5, 28.0], "elements": "O Si Si O O O Si O O O O Si O Si Si O Si Si O O O Si Si O O O O O O O O O Si O O O Si Si O O O Si O O O O Si O Si O Si O O O O Si O O Si Si O O Si Si O O Si O Si O O O Hf O O Hf O O Hf O O O Hf Hf Hf O O Hf O O Hf O O Hf O O O Hf O O O O O O Hf Hf O O O O O O O O O O O Hf Hf O O O O O O Hf Hf O O Hf O O Hf Hf Hf O O O O Hf O Hf Hf Hf O O Dy O O Dy O Dy O Dy", "tags": "1101111001111010111110111011011110010100000000110000011001111100100100001221221122211221221112221111111221112112122212211121221222112222211112211111111111", "positions_angstrom": [[1.708, 2.611, 9.619], [1.695, 8.018, 9.465], [0.545, 3.571, 8.936], [4.441, 1.632, 13.555], [0.086, 4.602, 10.11], [8.592, 3.294, 12.205], [4.548, 2.996, 12.773], [4.433, 6.752, 5.349], [5.133, 9.379, 5.845], [8.379, 9.643, 10.663], [4.845, 5.461, 9.571], [10.112, 6.089, 10.598], [8.852, 0.362, 13.022], [8.955, 9.348, 6.985], [5.149, 9.086, 11.674], [5.259, 4.156, 5.405], [5.7, 4.215, 15.016], [8.048, 9.746, 12.249], [6.585, 5.565, 14.97], [4.262, 1.512, 9.97], [7.288, 5.316, 12.463], [8.358, 6.497, 8.239], [2.294, 9.81, 11.801], [5.924, 3.058, 11.92], [3.286, 3.19, 11.723], [4.256, 7.725, 7.786], [8.74, 6.43, 9.81], [10.157, 6.088, 12.22], [6.817, 6.023, 8.162], [3.814, 9.678, 12.412], [8.466, 8.282, 12.9], [6.406, 9.732, 12.604], [5.591, 0.624, 9.517], [9.848, 2.943, 7.961], [9.446, 10.3, 8.199], [5.178, 7.526, 11.852], [4.066, 5.213, 5.783], [2.861, 2.066, 10.631], [5.896, 3.523, 7.815], [5.955, 1.586, 5.89], [10.474, 4.151, 5.672], [6.244, 3.152, 6.269], [1.408, 8.662, 8.022], [2.59, 8.597, 5.782], [10.284, 9.016, 6.06], [8.441, 7.936, 7.559], [7.234, 3.953, 11.595], [9.73, 1.383, 10.324], [6.064, 0.06, 6.503], [7.864, 3.404, 6.082], [1.165, 8.214, 6.489], [2.559, 4.74, 5.335], [1.379, 4.453, 7.838], [7.168, 1.09, 9.587], [2.022, 0.924, 11.554], [1.242, 4.994, 6.287], [0.971, 6.608, 6.318], [2.564, 6.658, 9.408], [1.464, 9.78, 15.699], [8.71, 0.398, 9.612], [5.39, 9.695, 10.238], [7.153, 4.153, 9.991], [9.262, 3.897, 6.747], [3.867, 6.323, 8.576], [2.419, 9.163, 10.325], [5.434, 0.229, 8.003], [4.122, 8.143, 6.188], [0.409, 7.462, 10.232], [6.134, 4.733, 8.876], [9.126, 5.378, 7.389], [7.634, 10.082, 6.346], [3.843, 5.244, 7.382], [1.157, 10.508, 18.422], [4.817, 7.72, 20.647], [4.816, 10.443, 20.454], [-0.51, 2.298, 16.432], [8.316, 7.719, 20.646], [6.568, 5.233, 22.408], [-0.21, 7.719, 13.408], [6.628, 9.185, 18.47], [8.319, 10.443, 20.454], [-0.434, 2.792, 22.458], [8.316, 3.94, 22.035], [8.146, 5.099, 18.351], [6.733, 2.418, 16.988], [3.066, 5.234, 22.409], [8.314, 2.469, 20.646], [3.142, 7.412, 17.085], [3.066, 8.042, 22.46], [6.566, 2.792, 22.464], [8.388, 10.196, 18.212], [-0.452, 1.162, 18.76], [9.686, 6.495, 14.862], [8.318, 9.189, 22.037], [-0.433, 8.041, 22.46], [-0.433, 10.484, 22.411], [0.831, 0.657, 16.338], [1.421, 5.022, 18.316], [0.306, 8.745, 15.218], [8.121, 6.434, 16.913], [6.548, 3.791, 18.546], [1.931, 9.1, 17.142], [8.314, 8.836, 16.649], [-0.435, 5.234, 22.409], [1.317, 3.939, 22.035], [6.477, 7.804, 16.956], [1.373, 6.419, 16.773], [10.074, 2.843, 14.555], [6.566, 10.482, 22.411], [3.057, 0.758, 18.764], [6.848, 3.042, 14.878], [8.318, 5.193, 20.451], [3.125, 4.048, 18.435], [1.317, 10.442, 20.454], [4.817, 5.194, 20.452], [4.817, 2.469, 20.648], [6.634, 1.193, 18.782], [4.817, 3.94, 22.035], [6.566, 6.605, 20.935], [4.497, 8.87, 17.302], [0.556, 3.518, 17.521], [1.118, 9.099, 12.624], [1.317, 2.468, 20.646], [8.33, 1.101, 16.718], [3.067, 2.793, 22.461], [3.066, 1.353, 20.937], [4.853, 4.926, 18.276], [6.567, 8.041, 22.462], [1.316, 5.193, 20.452], [1.317, 9.189, 22.036], [8.495, 3.71, 16.86], [5.343, 0.934, 16.55], [-0.434, 6.604, 20.934], [4.817, 9.19, 22.037], [-0.435, 1.354, 20.936], [1.316, 7.72, 20.644], [3.066, 10.483, 22.412], [3.072, 6.604, 18.834], [-0.484, 6.138, 18.674], [9.864, 7.468, 16.803], [5.131, 3.8, 16.487], [6.566, 1.354, 20.937], [3.066, 6.605, 20.934], [4.953, 10.511, 18.31], [2.767, 9.88, 14.84], [4.768, 6.344, 16.771], [6.546, 7.123, 13.415], [6.496, 6.361, 18.794], [5.958, 8.422, 15.116], [4.844, 10.39, 14.653], [-0.344, 9.057, 18.322], [8.599, 4.504, 14.241], [4.57, 4.249, 13.843], [10.147, 1.864, 12.361]]}, "notes_on_the_results": {"known_limit": "Where our DFT code holds a lanthanide's 4f shell in the core, it uses pslibrary's PAW files with an added f projector. That projector was set by agreement with VASP, so a repeat in VASP isn't wholly independent. "}, "run_times": ["melt and quench of 2 cells with the learned potential PET-MAD, 64 runs (154 atoms): 2,453 to 8,651 s each on 4 vCPUs (AMD EPYC, Intel Xeon).", "r²SCAN relaxation in our DFT code, 128 runs (154 atoms): 119 to 1,497 s each on 16 vCPUs (AMD EPYC, Intel Xeon).", "HSE06 single point in our DFT code, 4 runs (154 atoms): 420 to 805 s each on 16 vCPUs (AMD EPYC, Intel Xeon)."]}